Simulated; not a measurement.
{"formula": "CuNiFeF6", "space_group": "P4_2nm", "property": "band gap", "method": {"name": "HSE06, without phonons or spin–orbit coupling", "program": "dft", "known_error": "In our tests on 44 magnetic insulators of 3d metals, HSE06 missed the measured gap, mostly an edge of absorption, by 0.7 eV on average, and was usually too wide."}, "notes": ["The least direct gap is taken within one spin.", "HSE06's band edges were sought on its k-mesh, at points where the ground state's bands lie at or near their edges, and where its own levels pointed to a narrower gap. So a place that symmetry doesn't fix is usually taken from those bands, and is only rough.", "HSE06 can hold up moments and open a false gap in a compound that is really a metal, as many with one d electron or a mixed valence are.", "Coordinates of k are in the reciprocal axes of the conventional cell.", "The remaining notes are on the crystal's structure and ground state.", "r²SCAN+U can choose the wrong magnetic order, or give one to a crystal that really has none."], "structure": {"cell": {"a": 4.628, "c": 9.636}, "sites": [["Cu", "2a", 0, 0, 0], ["Ni", "2a", 0, 0, 0.3343], ["Fe", "2a", 0, 0, 0.6677], ["F", "4c", 0.2028, 0.2028, 0.497], ["F", "4c", 0.1978, 0.1978, 0.1735], ["F", "4c", 0.2007, 0.2007, 0.8323]], "relaxed_in": "r²SCAN+U (U = 2.4 eV on Ni and 2.5 eV on Fe)", "starting_structure": "a calculated one from the Alexandria database"}, "values": {"band_gap_eV": 1.27, "gap_type": "indirect, but nearly direct", "valence_top_at": "near k = (0.48, 0.18, 0.5)", "conduction_bottom_at": "A", "least_direct_gap_eV": 1.29, "least_direct_gap_at": "A", "sizes_of_the_largest_moments_within_atomic_spheres_μB": {"Fe": 3.47, "Ni": 1.75, "Cu": 0.82}}, "ground_state": {"method": "r²SCAN+U", "program": "dft", "energy_above_hull_meV_per_atom": 29, "band_gap_eV": 0.29, "magnetic_order": "ferrimagnetic"}, "notes_on_the_results": {"notes": ["Both edges belong to the minority spin."]}, "run_times": {"this_property": ["HSE06 single point with band energies, 2 runs (18 atoms, 75 k-points, spin-polarised): 66 s (bands at 7 k-points) and 73 s (bands at 5 k-points) on 16 vCPUs (AMD EPYC)."]}}